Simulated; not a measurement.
{"formula": "C22H16CoN14S2", "space_group": "P-1", "property": "band gap", "method": {"name": "HSE06, without phonons or spin–orbit coupling", "program": "dft", "known_error": "In our tests on 44 magnetic insulators of 3d metals, HSE06 missed the measured gap, mostly an edge of absorption, by 0.7 eV on average, and was usually too wide."}, "notes": ["The least direct gap is taken within one spin.", "HSE06 can open a false gap in a magnetic chalcogenide, pnictide or intermetallic compound of V, Cr, Fe, Co or Ni that is really a metal, or make a real gap far too wide: in one of our tests three times the measured one.", "Excitations within a partly filled d shell can absorb light far below this gap.", "Coordinates of k are in the reciprocal axes of the conventional cell.", "The remaining notes are on the crystal's structure and ground state.", "r²SCAN+rVV10 can choose the wrong magnetic order, or give one to a crystal that really has none."], "caution": "The crystal's structure or ground state is in some doubt; see the notes after the results.", "structure": {"cell": {"a": 6.929, "b": 9.441, "c": 9.761, "alpha": 90.39, "beta": 76.61, "gamma": 67.24}, "sites": [["Co", "1a", 0, 0, 0], ["C", "2i", 0.1004, 0.2203, 0.7786], ["C", "2i", 0.1223, 0.5882, 0.6772], ["C", "2i", 0.1661, 0.6679, 0.5631], ["C", "2i", 0.1953, 0.3649, 0.897], ["C", "2i", 0.1842, 0.4294, 0.6527], ["C", "2i", 0.2094, 0.9897, 0.2621], ["C", "2i", 0.2724, 0.5912, 0.4284], ["C", "2i", 0.2808, 0.3508, 0.5178], ["C", "2i", 0.3266, 0.4332, 0.4069], ["C", "2i", 0.3975, 0.7924, 0.7609], ["C", "2i", 0.4553, 0.4162, 0.1454], ["N", "2i", 0.102, 0.1727, 0.9046], ["N", "2i", 0.1132, 0.0093, 0.1746], ["N", "2i", 0.1637, 0.2639, 0.9798], ["N", "2i", 0.155, 0.3443, 0.7696], ["N", "2i", 0.2981, 0.8146, 0.8956], ["N", "2i", 0.3919, 0.6826, 0.9558], ["N", "2i", 0.4447, 0.3531, 0.2709], ["H", "2i", 0.0384, 0.6493, 0.7824], ["H", "2i", 0.0602, 0.1713, 0.6946], ["H", "2i", 0.1198, 0.7913, 0.5789], ["H", "2i", 0.2473, 0.4536, 0.9218], ["H", "2i", 0.3173, 0.6543, 0.3431], ["H", "2i", 0.3217, 0.2281, 0.4996], ["H", "2i", 0.3592, 0.8741, 0.6846], ["H", "2i", 0.3532, 0.5328, 0.1324], ["S", "2i", 0.3362, 0.9631, 0.387]], "relaxed_in": "r²SCAN+rVV10", "starting_structure": "a measured one from the Crystallography Open Database"}, "values": {"band_gap_eV": 3.46, "gap_type": "indirect", "valence_top_at": "zone-boundary point k = (0.5, 0, 0)", "conduction_bottom_at": "zone-boundary point k = (0, 0.5, −0.5)", "least_direct_gap_eV": 3.53, "least_direct_gap_at": "zone-boundary point k = (0, 0.5, −0.5)"}, "ground_state": {"method": "r²SCAN+rVV10", "program": "dft", "energy_above_hull_meV_per_atom": 266, "band_gap_eV": 1.42, "magnetic_order": "ferromagnetic", "kind_of_order_is_decided_in_this_method": false}, "notes_on_the_results": {"notes": ["Both edges belong to the minority spin.", "The remaining notes are on the crystal's structure and ground state.", "Its volume ends 5% smaller than in the measured structure from which it began. The calculation leaves out thermal and zero-point expansion.", "The magnetic order is undecided, since the lowest states are too close to rank with confidence.", "The gap depends on the order: in r²SCAN+rVV10 and on the same k-points, another state, with opposed spins and no net moment, has a gap that is 0.05 eV wider."]}, "run_times": {"this_property": ["HSE06 single point with band energies (55 atoms, 12 k-points, bands at 6 k-points, spin-polarised): 2.6 min on 16 vCPUs (AMD EPYC)."]}}